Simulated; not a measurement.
{"formula": "SrPdTeO6", "space_group": "P312", "property": "band gap", "method": {"name": "HSE06, without phonons or spin–orbit coupling, but for the values that name the coupling", "program": "dft", "known_error": "We have no test on such crystals, and in our tests on nine compounds of Pd, Pt or Ir without moments, none an oxide, fluoride or chloride, HSE06 missed the measured gap by 0.3 eV on average, either way."}, "notes": ["If this gap lies between the filled and the empty d levels of Pd, excitations within that shell can absorb light far below it.", "HSE06's band edges were sought on its k-mesh, at points where the ground state's bands lie at or near their edges, and where its own levels pointed to a narrower gap. So a place that symmetry doesn't fix is usually taken from those bands, and is only rough.", "The change that spin–orbit coupling makes to the gap is from HSE06 made self-consistent with it.", "Coordinates of k are in the reciprocal axes of the conventional cell."], "values": {"band_gap_eV": 3.43, "gap_type": "indirect", "valence_top_at": "near k = (0.33, 0.33, 0.02)", "conduction_bottom_at": "near k = (0.66, −0.33, 0.18)", "least_direct_gap_eV": 3.46, "least_direct_gap_at": "near k = (0.66, −0.33, 0.07)", "band_gap_with_spin_orbit_eV": 3.38, "least_direct_gap_with_spin_orbit_eV": 3.41}, "structure": {"cell": {"a": 5.193, "c": 5.425}, "sites": [["Sr", "1a", 0, 0, 0], ["Pd", "1d", "1/3", "2/3", 0.5], ["Te", "1f", "2/3", "1/3", 0.5], ["O", "6l", 0.3756, 0.0094, 0.7004]], "relaxed_in": "r²SCAN", "starting_structure": "a calculated one, made by putting other elements into a structure from the Materials Project or the Crystallography Open Database and relaxing it with the learned potential PET-OMat"}, "ground_state": {"method": "r²SCAN", "program": "dft", "energy_above_hull_meV_per_atom": 0, "band_gap_eV": 2.11, "band_gap_with_spin_orbit_eV": 2.06, "magnetic_order": "none"}, "notes_on_the_results": {"notes": ["At their nearest, the two edges' k-points lie 0.23 Å⁻¹ apart."]}, "run_times": {"this_property": ["HSE06 single point with band energies, 2 runs (9 atoms): 14 s (48 k-points, bands at 3 k-points) and 21 s (81 k-points, bands at 6 k-points) on 16 vCPUs (AMD EPYC).", "HSE06+SOC single point with band energies (9 atoms, 48 k-points, bands at 3 k-points): 1.7 min on 16 vCPUs (AMD EPYC).", "Together these used 37 vCPU-minutes."]}}